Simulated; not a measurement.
{"formula": "Pu2ClF6", "space_group": "Immm", "property": "magnetic ordering temperature, exchange couplings and magnons", "method": {"name": "r²SCAN linear response, with a classical Monte Carlo", "program": "The DFT code and UppASD 6.0.2", "known_error": "Our tests had too few crystals with such spins to give its error, but a weak ferromagnet's temperature can be over ten times too high."}, "notes": ["These values belong to the calculated collinear order, which may well not be the real one, and another order would have others.", "The spins are turned slightly, with all the electrons free to relax, and the energy is mapped on E = −Σ J e·e over pairs of unit vectors, so a positive J favours parallel spins.", "The response is on a k-mesh of 864 points, with 102 empty bands and a smearing of 0.1 eV.", "The response leaves out the U with which the crystal was relaxed.", "The Curie–Weiss temperature is much rougher than an ordering temperature, and can have the wrong sign where couplings compete.", "The remaining notes are on the crystal's structure and ground state.", "r²SCAN+U can choose the wrong magnetic order, or give one to a crystal that really has none."], "caution": "Some of these results are doubtful; see the notes after them.", "structure": {"cell": {"a": 4.11, "b": 7.22, "c": 9.284}, "sites": [["Pu", "4i", 0, 0, 0.2919], ["Cl", "2a", 0, 0, 0], ["F", "4h", 0, 0.1682, 0.5], ["F", "8l", 0, 0.3328, 0.2164]], "relaxed_in": "r²SCAN+U (U = 1 eV on Pu)", "starting_structure": "a calculated one from the Alexandria database"}, "values": {"curie_temperature_K": null}, "ground_state": {"method": "r²SCAN+U", "program": "dft", "energy_above_hull_meV_per_atom": 25, "magnetic_order": "ferromagnetic", "kind_of_order_is_decided_in_this_method": false}, "notes_on_the_results": {"notes": ["Because of the f moments of Pu, none of the figures below is given as a value.", "An oxide or a halide without a gap is often a false metal, whose couplings can be far from the real crystal's.", "In this calculation it is a metal. Its spins are Pu 4.50 μB, with what they induce around them. Spin–orbit coupling is left out, and the functional describes the f moments of Pu badly, so what follows may be far from the truth.", "The chief couplings in meV, each with the first atom's number of such neighbours: Pu–Pu +2.0 (1 at 3.86 Å), +0.7 (2 at 4.11 Å), +0.6 (4 at 4.23 Å), +9.4 (1 at 5.42 Å), +0.02 (8 at 6.23 Å), +0.05 (4 at 7.19 Å).", "All of one atom's couplings add up to: Pu +15.8 meV. The model fades them out between 7 and 14 Å, and each sum is of the faded ones, though the chief couplings are given whole.", "In the model this order is stable against every small turn, so no spiral, canting or other order lies lower.", "In a classical Monte Carlo (UppASD) it orders at 32 K, against 61 K in mean field. The Curie–Weiss temperature is +61 K.", "Magnons, by UppASD's linear spin-wave theory without anisotropy: their band is 13 meV wide, and the stiffness D of ħω = Dq² is 15 meV Å², the geometric mean of three principal values that run from 8.2 to 39. That is an exchange stiffness A of 0.38 pJ/m. The higher magnons would be broadened by the electrons' spin flips.", "The remaining notes are on the crystal's structure and ground state.", "The ground state's moments on plutonium are the spins alone, without the orbital moments that spin–orbit coupling brings. The real moments on plutonium, and their order, may be quite different, or they may vanish.", "The magnetic order is undecided, since the lowest states are too close to rank with confidence.", "An order of the f orbitals shifts atoms by up to 0.05 Å, which is averaged out in the structure that is given.", "The crystal comes out as a metal with its U, which suits insulators: a U favours moments, and an order of charges or orbitals that would open a gap can be missed."]}, "run_times": {"this_property": ["r²SCAN single point (9 atoms, 135 k-points, spin-polarised, light settings): 50 s on 4 vCPUs (Intel Xeon).", "r²SCAN single point with exchange couplings (9 atoms, 864 k-points, spin-polarised): 36 min on 16 vCPUs (Intel Xeon).", "UppASD, classical Heisenberg Monte Carlo temperature scan with the model's ground state and spin waves (2 spins and 159 couplings per cell, supercells of some thousands of spins): 21 s on 16 vCPUs (AMD EPYC).", "Together these used 9.7 vCPU-hours."]}}